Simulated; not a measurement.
{"formula": "K4Y3US8", "space_group": "R-3m", "property": "orbital make-up of the electronic states", "method": {"name": "r²SCAN+rVV10, with Löwdin's projections of the states", "program": "our DFT code", "known_error": "In our tests on 61 crystals, our DFT code and VASP agreed within 0.05 eV on a centre and 1 point on a share nine times in ten, but another choice of orbitals often changes a share by 10 to 60% of itself, and typically moves a centre by 0.1 eV, or by 0.3 for an early metal's d and 0.7 for a metal's p."}, "notes": ["Our DFT code projects the states on free atoms' orbitals, made orthogonal by Löwdin's method, and our own script averages over energy, so counts and shares are approximate.", "A shell's centre is the mean energy of the middle 80% of its filled states, over all its element's atoms, and its marks are the means around their 10% and 90% points. Its count includes its share of the bonds, so a formally empty shell has one too.", "Energies are from the valence-band top, and states are counted down to −12 eV, or −17 for K 3p, Y 4d, U 6d and S 3p. A shell may have gaps between its marks, so its centre is a mean and needn't be a level. Weight in a distant band can pull a mark far out, and the centre too.", "In reality the 5f states of U are much changed by spin–orbit coupling and by correlation, which are left out, so their figures are only a rough guide.", "The shares of the highest filled and the lowest empty state are means over any states that are degenerate with them. Those within 0.3 eV can differ, since a flatter band nearby can outweigh that state.", "The rest of the states lies in shells that aren't named, such as most elements' outer s, or in no orbital, as between the atoms. Most metals' empty p shells aren't projected on, so their neighbours' counts and shares take in part of that weight.", "The d shells of Y and U are wide enough to take in part of the neighbours' states, so their weight in the filled states can be too high.", "The remaining notes are on the crystal's structure and ground state.", "A partly filled 5f shell has several states in r²SCAN, and a calculation can end in one that is up to 0.1 eV per atom above the lowest, with another gap and another ranking of the magnetic orders.", "The ground state's moments on uranium are the spins alone, without the orbital moments that spin–orbit coupling brings. The real moments on uranium, and their order, may be quite different, or they may vanish.", "r²SCAN puts the filled 5f levels of uranium too high and the empty ones too low, so the real gap may be much wider than r²SCAN's.", "r²SCAN+rVV10 can choose the wrong magnetic order, or give one to a crystal that really has none."], "caution": "The crystal's structure or ground state is in some doubt; see the notes after the results.", "values": {"filled_shells": {"K 3p": {"electrons_per_atom": 6.0, "centre_eV": -15.12, "lower_mark_eV": -15.3, "upper_mark_eV": -14.7}, "Y 4d": {"electrons_per_atom": 1.7, "centre_eV": null, "lower_mark_eV": null, "upper_mark_eV": -3.4}, "U 6d": {"electrons_per_atom": 2.0, "centre_eV": null, "lower_mark_eV": null, "upper_mark_eV": -3.6}, "U 5f": {"electrons_per_atom": 3.2, "centre_eV": -0.2, "lower_mark_eV": -2.5, "upper_mark_eV": 0.0}, "S 3p": {"electrons_per_atom": 4.9, "centre_eV": -3.85, "lower_mark_eV": -4.9, "upper_mark_eV": -3.0}}, "shares_within_0.3_eV_of_the_valence_band_top_percent": {"U 5f": 91, "Y 4d": 4, "S 3p": 3, "the rest": 1}, "shares_within_0.3_eV_of_the_conduction_band_bottom_percent": {"Y 4d": 54, "U 6d": 17, "S 3p": 8, "U 5f": 2, "the rest": 17}, "shares_of_the_highest_filled_state_percent": {"U 5f": 95, "S 3p": 3, "Y 4d": 1, "the rest": 1}, "shares_of_the_lowest_empty_state_percent": {"Y 4d": 60, "U 6d": 15, "S 3p": 7, "the rest": 18}}, "structure": {"cell": {"a": 8.119, "c": 21.81}, "sites": [["K", "3a", 0, 0, 0], ["K", "9e", 0.5, 0, 0], ["Y", "9d", 0.5, 0, 0.5], ["U", "3b", 0, 0, 0.5], ["S", "6c", 0, 0, 0.2347], ["S", "18h", 0.1637, 0.8363, 0.0979]], "relaxed_in": "r²SCAN+rVV10", "starting_structure": "a calculated one from the Alexandria database"}, "ground_state": {"method": "r²SCAN+rVV10", "program": "our DFT code", "energy_above_hull_meV_per_atom": 6, "magnetic_order": "antiferromagnetic"}, "notes_on_the_results": {"notes": ["Part of Y 4d lies far down, among the s bands, which pull its lower mark down to −13.3 eV, and can pull its centre too, which comes out at −5.07 eV, so neither is given as a value.", "Part of U 6d lies far down, among the s bands, which pull its lower mark down to −13.6 eV, and can pull its centre too, which comes out at −5.77 eV, so neither is given as a value.", "The highest energy at which K 3p holds most of the states is −14.90 eV, and the next band begins 0.65 eV above that.", "The remaining notes are on the crystal's structure and ground state.", "The ground state's band edges weren't searched for again with spin–orbit coupling, so its gap with that may be too wide."]}, "run_times": {"this_property": ["Our DFT code, r²SCAN+rVV10 single point with density of states (32 atoms, 48 k-points, 320-point k-mesh for the density of states, spin-polarised): 7.7 min on 16 vCPUs (Intel Xeon)."]}}